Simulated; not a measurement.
{"formula": "Sr6Ge2N", "space_group": "P2_1/c", "property": "magnetic moments under pressure", "method": {"name": "r²SCAN, from cells of slightly less and more volume with the shape and atoms relaxed, at 0 K", "program": "dft", "known_error": "In our tests of r²SCAN on three strongly magnetic metals, the net moment's fall with pressure was within 12% of the measured one in two of them, but three times too small in YFe₂, and in 29 crystals whose d ln m/d ln V was 1 or more, another meta-GGA found no magnetic order in half, and typically differed by a factor of two in the rest."}, "notes": ["The remaining notes are on the crystal's structure and ground state.", "r²SCAN can give a metal moments that are too large, or that the real one lacks, and can choose the wrong order."], "caution": "The crystal's structure or ground state is in some doubt; see the notes after the results.", "values": {"log_moment_slope_with_log_volume": -0.04, "hydrostatic_bulk_modulus_GPa": 25.2}, "structure": {"cell": {"a": 7.263, "b": 7.718, "c": 12.632, "beta": 124.73}, "sites": [["Sr", "4e", 0.1448, 0.0271, 0.237], ["Sr", "4e", 0.2252, 0.7124, 0.0483], ["Sr", "4e", 0.3383, 0.1784, 0.049], ["Ge", "4e", 0.268, 0.0693, 0.7486], ["N", "2a", 0, 0, 0]], "relaxed_in": "r²SCAN", "starting_structure": "a calculated one from the Alexandria database"}, "ground_state": {"method": "r²SCAN", "program": "dft", "energy_above_hull_meV_per_atom": 0, "magnetic_order": "ferromagnetic", "kind_of_order_is_decided_in_this_method": false}, "notes_on_the_results": {"notes": ["With 2% less and more volume (steps of 0.02 in ln V), and the shape and atoms relaxed, in the same magnetic order, the pressure changes by +0.51 and −0.49 GPa, which is a bulk modulus of 25.2 GPa. Each 1% of volume changes a by 0.23%, b by 0.53% and c by 0.23%, and the angles too.", "The integral of the spin density's size, which is 0.12 μB per atom, changes by +0.09% when squeezed and by −0.07% when stretched, so d ln m/d ln V is −0.04. The net moment changes by +0.003 and −0.002 μB per formula unit.", "The remaining notes are on the crystal's structure and ground state.", "The magnetic order is undecided, since a rougher run with opposed spins, which are slight within the atomic spheres, ended near or below parallel spins and wasn't followed up."]}, "run_times": {"this_property": ["r²SCAN relaxation in a fixed cell, 7 runs (18 atoms, 160 k-points, spin-polarised): from 37 s (1 step) to 4.8 min (4 steps) on 16 vCPUs, summing to 18 min."]}}